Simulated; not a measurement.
{"formula": "VCl3", "space_group": "R-3", "property": "relaxed structure and ground state", "method": {"name": "HSEsol", "program": "dft", "in_general": "The crystal is relaxed with density functional theory in a plane-wave PAW code, using HSEsol, a hybrid of PBEsol with a quarter of exact exchange at short range, with spin. DFT starts from a learned potential's guess (PET-MAD or PET-OMat) where that lies near the starting structure, and from the starting structure too where the guess goes far. A few collinear magnetic orders are tried wherever a moment survives, and the relaxation keeps the starting symmetry unless such an order lowers it. All this is at 0 K, for perfectly ordered crystals, without zero-point energy, spin–orbit coupling, a Hubbard U or long-range dispersion forces. Here r²SCAN relaxes each crystal first and searches its magnetic orders. HSEsol then relaxes it again on a coarser k-mesh, and its energy is corrected to the usual mesh by the change that r²SCAN shows between the two. In HSE06, where we tested it, that leaves an error of about 2 meV per atom in an insulator, and up to 20 in a metal. Where both functionals give a crystal no moments and a gap of over 0.15 eV, and r²SCAN shows that the coarser mesh displaces its structure, that is corrected in the same way.", "caveats": ["HSEsol keeps HSE06's screening length, which HSE06's authors chose partly by its agreement with 13 solids' measured band gaps, and this crystal may have been among them."]}, "values": {"volume_Å3_per_atom": 25.0, "density_g_per_cm3": 2.61, "formation_energy_eV_per_atom": -1.689, "band_gap_eV": 2.4, "least_direct_gap_eV": 2.42, "magnetic_order": "ferromagnetic", "net_spin_moment_μB_per_formula_unit": 2.0, "largest_atomic_spin_moment_μB": 1.72}, "structure": {"cell": {"a": 6.055, "c": 18.899}, "sites": [["V", "6c", 0, 0, 0.1666], ["Cl", "18f", 0.0001, 0.3643, 0.4282]], "relaxed_in": "HSEsol", "starting_structure": "a measured one from the Crystallography Open Database", "before_relaxation": {"space_group": "R-3", "cell": {"a": 6.012, "c": 17.34}, "sites": [["V", "6c", 0, 0, 0.1667], ["Cl", "18f", 0, 0.3333, 0.422]]}}, "measured": ["Measured at an unlisted temperature: a = 6.012 Å and c = 17.340 Å (Klemm and Krose, Zeitschrift für anorganische und allgemeine Chemie 253, 218, 1947; COD 1536707). Cells that old were often given in kX units, and so may be 0.2% too short. The relaxed volume is 10.6% larger. In the measured cell, the relaxed fractional coordinates put every atom within 0.22 Å of its measured place. One V atom's 6 nearest Cl in the measured crystal lie at a mean of 2.42 Å, and in the relaxed one the same atoms lie at a mean of 2.36 Å. Either the calculation or the measurement may be at fault, since published coordinates are often much less sure than the cell."], "notes_on_the_results": {"notes": ["Relaxed VCl₃: space group R-3, 8 atoms in the primitive cell, 25.00 Å³ per atom, 2.61 g/cm³", "Neighbours: V has 6 Cl at 2.36 Å [VCl₆ octahedron, angles 84 to 96°]. Cl has 2 V at 2.36 Å (96° apart). The shortest V–V distance is 3.50 Å.", "The strongest bonds, judged by their lengths, form layers, and the shortest contact between those is Cl–Cl at 4.07 Å.", "DFT ends in this structure both from the starting structure and from a learned potential's guess. Those two relaxations were in r²SCAN, from whose result HSEsol went on.", "Formation energy: −1.689 eV per atom, from bcc V (space group Im-3m, ferromagnetic in the lowest state that our search found in HSEsol, unlike the real metal) and Cl₂ molecules.", "Magnetism: ferromagnetic, with a net moment of 2.00 μB per formula unit (μ₀M = 0.233 T). The moments within atomic spheres, whose radii are about 0.4 of each atom's shortest bond and so grow with it, are V 1.72 μB. r²SCAN searched the magnetic orders from 11 collinear starts, and its best with opposed spins was then relaxed in HSEsol too. In HSEsol that lies 1.4 meV per V above parallel spins. r²SCAN favours opposed spins, so an order that wasn't run in HSEsol may lie lower than either. So that difference isn't given as the energy between orders. In r²SCAN itself, the best order with opposed spins lies 1.6 meV per V below parallel spins.", "This order strains the crystal by up to 1.4% and shifts atoms by up to 0.02 Å, which is averaged out in the structure above. Before that averaging, V has 6 Cl (2 at 2.33, 2 at 2.37 and 2 at 2.39 Å).", "r²SCAN had relaxed the crystal to 24.48 Å³ per atom.", "Band gap (HSEsol): 2.40 eV, indirect, from the zone-boundary point k = (0.5, 0, 0.5) to Γ. Both edges belong to the majority spin. The least direct gap within one spin is 2.42 eV, at the zone-boundary point k = (0.5, 0, 0.5). On this structure r²SCAN's gap is 0.56 eV, and its least direct gap within one spin is 0.64 eV. Here k is in the reciprocal axes of the conventional cell."]}, "run_times": {"this_calculation": ["r²SCAN single point, 5 runs (spin-polarised): from 13 s (8 atoms, 4×4×4 k-mesh) to 35 s (16 atoms, 50 k-points, light settings) on 4 vCPUs (Intel Xeon), summing to 1.9 min.", "r²SCAN relaxation, 21 runs (spin-polarised): from 5 s (8 atoms, 200 k-points, 2 steps) to 2.7 min (32 atoms, 30 k-points, 14 steps) on 16 vCPUs, summing to 14 min.", "r²SCAN single point, 11 runs: from 4 s (8 atoms, 100 k-points, light settings) to 27 s (8 atoms, 6×6×6 k-mesh, spin-polarised) on 4 vCPUs (Intel Xeon), summing to 1.8 min.", "r²SCAN single point, 24 runs (spin-polarised): from 5 s (16 atoms, 32 k-points, light settings) to 35 s (32 atoms, 32 k-points, light settings) on 16 vCPUs, summing to 4.9 min.", "HSEsol single point, 4 runs (16 atoms, 32 k-points, spin-polarised): 3.9 to 16 min each on 32 vCPUs, summing to 39 min.", "PBEsol+U single point, 4 runs (16 atoms, 8 k-points, spin-polarised): 8 to 14 s each on 4 vCPUs (Intel Xeon), summing to 46 s.", "PBEsol+U search for the lowest filling of the orbitals, 2 runs (16 atoms, 8 k-points, spin-polarised, light settings): 58 to 91 s each on 4 vCPUs (Intel Xeon).", "HSEsol relaxation, 2 runs (16 atoms, 32 k-points, spin-polarised, 9 steps): 79 to 81 min each on 32 vCPUs (Intel Xeon).", "r²SCAN single point with band energies, 2 runs (8 atoms, 180 k-points, spin-polarised): 15 s (bands at 31 k-points) and 24 s (bands at 373 k-points) on 16 vCPUs (Intel Xeon).", "HSEsol single point with band energies (8 atoms, 48 k-points, bands at 5 k-points, spin-polarised): 5.7 min on 16 vCPUs (Intel Xeon).", "Together these used 113 vCPU-hours."]}}